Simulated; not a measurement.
{"title": "GeH₃(g) + H* → GeH₄(g), at a surface Ge atom on H-covered Ge(001)-2×1", "sort": "abstraction by a radical", "process": "epitaxy on Ge from the vapour, or its doping, pretreatment or contamination", "equation": "GeH₃(g) + H* → GeH₄(g)", "surface": "H-covered Ge(001)-2×1: rows of dimers, eight to a cell. Each dangling bond bears H. The site is a surface Ge atom. In the equation, * marks a group on the surface.", "molecules": ["the germyl radical"], "series": [{"series": "abstraction by a radical, as the reaction changes (crystal: Ge; face: (001)-2×1; cover of the other sites: H; at a surface Ge atom)", "what_changes": "the reaction", "here": "GeH₃(g) + H* → GeH₄(g)"}, {"series": "abstraction by a radical, as the crystal changes (reaction: GeH₃(g) + H* → GeH₄(g); face: (001)-2×1; cover of the other sites: H)", "what_changes": "the crystal", "here": "Ge, at a surface Ge atom"}, {"series": "abstraction by a radical, as the face changes (reaction: GeH₃(g) + H* → GeH₄(g); crystal: Ge; cover of the other sites: H; at a surface Ge atom)", "what_changes": "the face", "here": "(001)-2×1"}, {"series": "abstraction by a radical, as the site's atoms change (reaction: GeH₃(g) + H* → GeH₄(g); crystal: Ge; face: (001)-2×1; cover of the other sites: H)", "what_changes": "the site's atoms", "here": "at a surface Ge atom"}], "method": {"slab": "The slab has 7 atomic layers, and was built at the bulk's r²SCAN+rVV10 lattice constants. Its lowest two layers are held, as is the underside's ending of H. The top's reconstruction and cover were chosen, and weren't tested against others. For this record DFT relaxed all but the 64 held atoms of the slab's 160 (Ge₁₁₂H₄₈), in a periodic cell of 16.00 by 16.00 Å at 90° (2.56 nm²) that is 27.5 Å high.", "dft": "Plane-wave PAW DFT in our DFT code, with a cutoff of 510 eV (around which the plane waves fade out), the single k-point (0.25, 0.25), Gaussian smearing of 0.02 eV and a dipole correction. Each gas is one molecule in a box, at the same cutoff. Structures were converged on r²SCAN+rVV10's own forces, to 0.03 eV/Å unless a doubt says otherwise, by our optimiser, in which a learned potential only chooses the next point. Each energy is then a single point with a search for lower electronic states, magnetic ones included. The values in HSE06-D3(BJ), rev-vdW-DF2 and RPBE are such single points on r²SCAN+rVV10's structures, and not those methods' own minima or saddles. RPBE has no dispersion term, so can put a state that dispersion binds, as it does a large adsorbed molecule, far too high.", "search": "Paths were searched with the potential PET-MAD (PET-MAD-S 1.6, learned from r²SCAN without spin), with D3(BJ) added. From 1 choice of reacting atoms it relaxed 80 poses with the bonds half made, tried to climb from 16 of them to saddles, and drove the bonds from 10 other starts, and found 10 paths, repeats included. One of the lowest paths was then tried in DFT. A lower path, or another reaction altogether, may exist. Any barrier between the gas and the path's start wasn't searched for in DFT.", "clusters": "A value “on a cluster” is the slab's in HSE06-D3(BJ), plus the named method's less HSE06-D3(BJ)'s on H13Ge5, which is cut from each structure around the reacting atoms, with H on its 8 cut bonds. A gas is its own cluster. Those runs are our DFT code's, all-electron and scalar-relativistic, with the functionals in x2c-TZVPPall with added diffuse functions, and with no counterpoise correction. CCSD(T) is on restricted Hartree–Fock orbitals, with a frozen core and frozen natural orbitals, in x2c-TZVPPall, and MP2 adds the step to x2c-QZVPPall with diffuse functions, without extrapolating. Whatever the cluster leaves out, such as most of a molecule's binding by dispersion, stays the hybrid's. As a test of the cut, the change from r²SCAN+rVV10 to HSE06-D3(BJ) in the reaction energy differs by 0.02 eV between cluster and slab, or 4% of that value.", "zero_point_terms": "They are harmonic, from the vibrations of 10 atoms at and around the reacting bonds, with all the others held. Each is for r²SCAN+rVV10's own states, and needn't suit a method whose value is between others.", "warnings": "The optimiser's points go through the program's interface for dynamics, which can warn of a trajectory's energy whenever the search jumps to an unrelated structure. A real change of electronic state at a given structure shows against its single point, and is then listed as a doubt."}, "known_errors": ["This sort of step missed our check against measurements. Against 3 measured activation energies for an H atom to take hydrogen from silicon or diamond, with zero-point terms added and the lowest of our mechanisms for each, r²SCAN+rVV10 was off by 0.15 eV on average (131% of their mean size), and too low in each. Most of that error is diamond's, as silicon has almost no barrier.", "In 94 random steps of this kind, a second search with two to four times the tries found a path more than 0.1 eV lower, or one with no barrier, in 6, where barriers averaged 1.0 eV. Six slower ones hadn't ended, and neither search can find a mechanism that wasn't among its routes.", "On our structures, mostly of non-metals, VASP's single points repeated 133 of r²SCAN+rVV10's barriers to 0.008 eV on average (1% of their mean size), and 159 reaction energies to 0.012 eV (1%). A finer k-mesh moved such values by under 0.01 eV on average (under 1%), and by 0.17 eV at most.", "Energies are electronic ones, extrapolated to no smearing, with no zero-point, thermal or entropy terms and no spin–orbit coupling. They hold for this slab and coverage, and the slab's size wasn't varied for this case."], "reacting_bonds": {"site_and_mechanism": "the radical bonds to the H atom", "bonds_to_form": ["Ge161–H159"], "bonds_to_break": ["Ge11–H159"]}, "outcome": "No barrier was found along this path. DFT followed it downhill to the reacted state. It starts 0.08 eV below the reactants apart, with the gas's nearest atom 3.3 Å from one of the surface's. The gas can also stay whole, as the adsorbed complex, and the barrier from that is unknown. The path's largest rise is from the path's end to the products apart.", "values": [{"quantity": "barrier from the path's start to its end", "definition": "No saddle was found, in r²SCAN+rVV10. The other methods didn't test that.", "eV": {"r²SCAN+rVV10": 0.0}}, {"quantity": "largest rise", "definition": "Each method's own largest rise from one state to a later one, between the reactants and the products, among the states that it calculated, but for the adsorbed complex. In r²SCAN+rVV10 it's from the path's end to the products apart.", "eV": {"r²SCAN+rVV10": 0.23, "CCSD(T) on a cluster": 0.31, "HSE06-D3(BJ)": 0.35, "rev-vdW-DF2": 0.21, "RPBE": 0.0, "ωB97M-V on a cluster": 0.32}, "agreement": "The slab's 3 methods with dispersion span 0.14 eV, or 61% of r²SCAN+rVV10's value.", "zero_point_term_to_add_eV": {"r²SCAN+rVV10": -0.03}}, {"quantity": "adsorption energy", "definition": "The energy of the adsorbed complex less that of the reactants apart. It's negative where the gas binds, before it reacts. Only places near the reacting sites were searched.", "eV": {"r²SCAN+rVV10": -0.18, "CCSD(T) on a cluster": -0.22, "HSE06-D3(BJ)": -0.26, "rev-vdW-DF2": -0.16, "RPBE": 0.13, "ωB97M-V on a cluster": -0.24}, "agreement": "The slab's 3 methods with dispersion agree on the sign, and span 0.10 eV, or 56% of r²SCAN+rVV10's value. RPBE, without dispersion, has the opposite sign to r²SCAN+rVV10.", "zero_point_term_to_add_eV": {"r²SCAN+rVV10": 0.04}}, {"quantity": "reaction energy", "definition": "The energy of the products apart less that of the reactants apart. It's negative where the step releases energy. The surface after was relaxed from this path's end, and may not be in its lowest form.", "eV": {"r²SCAN+rVV10": -0.58, "CCSD(T) on a cluster": -0.57, "HSE06-D3(BJ)": -0.59, "rev-vdW-DF2": -0.67, "RPBE": -0.65, "ωB97M-V on a cluster": -0.57}, "agreement": "The slab's 3 methods with dispersion agree on the sign, and span 0.09 eV, or 16% of r²SCAN+rVV10's value. RPBE, without dispersion, has the same sign as r²SCAN+rVV10.", "zero_point_term_to_add_eV": {"r²SCAN+rVV10": 0.06}}, {"quantity": "reaction energy before anything leaves", "definition": "The energy of the path's end less that of the reactants apart.", "eV": {"r²SCAN+rVV10": -0.81, "CCSD(T) on a cluster": -0.87, "HSE06-D3(BJ)": -0.93, "rev-vdW-DF2": -0.88, "RPBE": -0.47, "ωB97M-V on a cluster": -0.89}, "agreement": "The slab's 3 methods with dispersion agree on the sign, and span 0.12 eV, or 15% of r²SCAN+rVV10's value. RPBE, without dispersion, has the same sign as r²SCAN+rVV10.", "zero_point_term_to_add_eV": {"r²SCAN+rVV10": 0.09}}, {"quantity": "desorption energy of what leaves", "definition": "The energy of the products apart less that of the path's end. It includes the surface's relaxation afterwards, and no barrier to it was searched for.", "eV": {"r²SCAN+rVV10": 0.23, "CCSD(T) on a cluster": 0.31, "HSE06-D3(BJ)": 0.35, "rev-vdW-DF2": 0.21, "RPBE": -0.18, "ωB97M-V on a cluster": 0.32}, "agreement": "The slab's 3 methods with dispersion agree on the sign, and span 0.14 eV, or 61% of r²SCAN+rVV10's value. RPBE, without dispersion, has the opposite sign to r²SCAN+rVV10.", "zero_point_term_to_add_eV": {"r²SCAN+rVV10": -0.03}}], "states": {"about": "All of these are r²SCAN+rVV10's, unless a key names another method. An atom's number is its place in the cell, and a bonded neighbour is any atom within about 1.3 times the sum of the covalent radii, which at a saddle can be a mere contact. Energies count from the surface before the step, with any arriving gas far away. Stiff vibrations are the harmonic ones above 1300 cm⁻¹, of the atoms around the reacting bonds alone. Bader's charges are left out where their basins were doubtful, and on a slab with covalent bonds between like atoms, where their signs can mislead. Löwdin's are on another scale, and are too positive by the electrons that their orbitals miss, as their mean shows. Atoms' moments are Hirshfeld's. A slab's gap and edges are those of the whole thin slab at its k-points, surface states and underside included, so they aren't the material's own. Those points omit Γ, so they can overstate even the slab's gap, and serve only to compare states. Where a molecule has no bound empty level, its LUMO is a state of its box. The dipole is the whole cell's, and is positive where its positive end is on top.", "in_order": [{"state": "the surface before the step", "is": "a minimum", "lengths_Å": {"Ge11–H159": 1.54}, "stiff_vibrations_per_cm": [2048, 2054], "bonded_neighbours_Å": {"Ge11": "H159 1.54, Ge23 2.45, Ge27 2.45, Ge12 2.50", "H159": "Ge11 1.54"}, "loewdin_charges_e": {"Ge11": 0.1, "H159": -0.02, "mean of all atoms": 0.03}, "gap_eV": {"r²SCAN+rVV10": 1.78, "HSE06-D3(BJ)": 2.17}, "band_edges_from_the_vacuum_eV": {"r²SCAN+rVV10": {"highest_filled": -5.12, "lowest_empty": -3.34}, "HSE06-D3(BJ)": {"highest_filled": -5.29, "lowest_empty": -3.12}}, "dipole_e_Å": 0.2}, {"state": "the arriving gas", "is": "a molecule of GeH₃", "stiff_vibrations_per_cm": [2100, 2148, 2149], "bonded_neighbours_Å": {"Ge161": "H164 1.52, H162 1.53, H163 1.53"}, "loewdin_charges_e": {"Ge161": 0.27, "mean of all atoms": 0.04}, "moments_muB": {"molecule": 1.0, "Ge161": 0.84}, "homo_lumo_gap_eV": {"r²SCAN+rVV10": 2.31, "HSE06-D3(BJ)": 2.74}}, {"state": "the adsorbed complex", "is": "a minimum off the path, the lowest that was found with the gas whole, which may lie at another site", "energy_eV": -0.18, "lengths_Å": {"Ge161–H159": 3.0, "Ge161–Ge11": 4.02}, "stiff_vibrations_per_cm": [2031, 2053, 2079, 2127, 2137], "bonded_neighbours_Å": {"Ge11": "H159 1.54, Ge23 2.45, Ge27 2.45, Ge12 2.50", "H159": "Ge11 1.54", "Ge161": "H163 1.53, H164 1.53, H162 1.53"}, "loewdin_charges_e": {"Ge11": 0.1, "H159": -0.03, "Ge161": 0.25, "mean of all atoms": 0.03}, "moments_muB": {"cell": 1.0, "Ge161": 0.79}, "gap_eV": {"r²SCAN+rVV10": 1.63, "HSE06-D3(BJ)": 2.0}, "dipole_e_Å": 0.2}, {"state": "the path's start", "is": "no minimum, but the point from which DFT's free relaxation began, as the potential's search placed it", "energy_eV": -0.08, "lengths_Å": {"Ge161–H159": 3.3, "Ge11–H159": 1.55}}, {"state": "the path's end", "is": "a minimum", "energy_eV": -0.81, "lengths_Å": {"Ge161–H159": 1.52, "Ge11–H159": 3.51}, "stiff_vibrations_per_cm": [2050, 2139, 2149, 2160, 2163], "bonded_neighbours_Å": {"Ge11": "Ge23 2.46, Ge27 2.46, Ge12 2.51", "H159": "Ge161 1.52", "Ge161": "H162 1.52, H164 1.52, H163 1.52, H159 1.52"}, "loewdin_charges_e": {"Ge11": 0.02, "H159": -0.07, "Ge161": 0.35, "mean of all atoms": 0.03}, "moments_muB": {"cell": 1.0, "Ge11": 0.51}, "gap_eV": {"r²SCAN+rVV10": 0.88, "HSE06-D3(BJ)": 1.21}, "dipole_e_Å": 0.19}, {"state": "the surface after the step", "is": "a minimum", "stiff_vibrations_per_cm": [2049], "bonded_neighbours_Å": {"Ge11": "Ge23 2.46, Ge27 2.46, Ge12 2.52"}, "loewdin_charges_e": {"Ge11": 0.02, "mean of all atoms": 0.03}, "moments_muB": {"cell": 1.0, "Ge11": 0.54}, "gap_eV": {"r²SCAN+rVV10": 0.9, "HSE06-D3(BJ)": 1.22}, "band_edges_from_the_vacuum_eV": {"r²SCAN+rVV10": {"highest_filled": -4.98, "lowest_empty": -4.09}, "HSE06-D3(BJ)": {"highest_filled": -5.13, "lowest_empty": -3.91}}, "dipole_e_Å": 0.17}, {"state": "the leaving gas", "is": "a molecule of GeH₄", "lengths_Å": {"Ge161–H159": 1.52}, "stiff_vibrations_per_cm": [2166, 2174, 2175, 2176], "bonded_neighbours_Å": {"H159": "Ge161 1.52", "Ge161": "H164 1.52, H163 1.52, H162 1.52, H159 1.52"}, "loewdin_charges_e": {"H159": -0.04, "Ge161": 0.39, "mean of all atoms": 0.04}, "homo_lumo_gap_eV": {"r²SCAN+rVV10": 8.5, "HSE06-D3(BJ)": 8.66}}]}, "structures": {"about": "Positions in Å of the reacting groups and the atoms that hold them, with the vacuum along +z. The slab is periodic in its plane, so two bonded atoms may be printed a cell apart. The minima and saddles are r²SCAN+rVV10's.", "the path's start": "Ge11 8.75 8.00 15.34; Ge12 11.25 8.00 15.33; Ge23 8.12 6.00 14.07; Ge27 8.12 10.00 14.07; H159 8.22 8.00 16.79; Ge161 7.34 8.30 19.96; H162 6.65 6.94 19.86; H163 6.43 9.43 19.50; H164 7.88 8.55 21.37", "the path's end": "Ge11 8.76 8.00 15.37; Ge12 11.27 8.00 15.33; Ge23 8.11 6.01 14.08; Ge27 8.11 9.99 14.08; H159 6.00 9.85 16.51; Ge161 6.27 9.30 17.90; H162 6.26 7.78 17.86; H163 5.19 9.80 18.85; H164 7.64 9.79 18.37"}, "run_times": ["relaxations with the learned potential PET-MAD and D3(BJ) (160 atoms): 31 s on 8 vCPUs (AMD EPYC).", "search for the step's paths with the learned potential PET-MAD and D3(BJ) (164 atoms): 1,584 s on 16 vCPUs (AMD EPYC).", "r²SCAN+rVV10 relaxation in our DFT code, with the learned potential PET-MAD choosing the steps, 3 runs (159 to 164 atoms): 102 to 1,337 s each on 16 vCPUs (AMD EPYC, Intel Xeon).", "r²SCAN+rVV10 single point in our DFT code, with a search for lower electronic states, 5 runs (159 to 164 atoms): 247 to 905 s each on 16 vCPUs (AMD EPYC, Intel Xeon, Intel Xeon 6975P-C, Intel Xeon Platinum 8488C).", "r²SCAN+rVV10 relaxation of a molecule in our DFT code, with the learned potential PET-MAD choosing the steps, 2 runs (4 to 5 atoms): 23 to 30 s each on 8 vCPUs (AMD EPYC).", "r²SCAN+rVV10 single point of a molecule in our DFT code, with a search for lower electronic states, 2 runs (4 to 5 atoms): 21 to 28 s each on 8 vCPUs (AMD EPYC, AMD EPYC 9755).", "r²SCAN+rVV10 search for saddles and their ends in our DFT code, with the learned potential PET-MAD choosing the steps (164 atoms): 7,833 s on 16 vCPUs (Intel Xeon).", "rev-vdW-DF2 single point of a molecule in our DFT code, with a search for lower electronic states, 2 runs (4 to 5 atoms): 14 to 15 s each on 8 vCPUs (AMD EPYC).", "RPBE single point of a molecule in our DFT code, with a search for lower electronic states, 2 runs (4 to 5 atoms): 9 s each on 8 vCPUs (AMD EPYC).", "HSE06-D3(BJ) single point of a molecule in our DFT code, with a search for lower electronic states, 2 runs (4 to 5 atoms): 12 to 16 s each on 8 vCPUs (AMD EPYC).", "rev-vdW-DF2 single point in our DFT code, with a search for lower electronic states (160 atoms): 142 s on 16 vCPUs (AMD EPYC).", "RPBE single point in our DFT code, with a search for lower electronic states (160 atoms): 141 s on 16 vCPUs (AMD EPYC).", "HSE06-D3(BJ) single point in our DFT code, with a search for lower electronic states (160 atoms): 40 s on one H200.", "rev-vdW-DF2 single points on 3 structures in our DFT code, with a search for lower electronic states (164 atoms): 2,112 s on 16 vCPUs (Intel Xeon).", "RPBE single points on 3 structures in our DFT code, with a search for lower electronic states (164 atoms): 938 s on 16 vCPUs (Intel Xeon).", "HSE06-D3(BJ) single points on 3 structures in our DFT code, with a search for lower electronic states (164 atoms): 147 s on one H100.", "r²SCAN+rVV10 force constants by finite differences in our DFT code, 4 runs (159 to 164 atoms): 910 to 6,593 s each on 16 vCPUs (AMD EPYC, Intel Xeon, Intel Xeon Platinum 8259CL).", "r²SCAN+rVV10 force constants by finite differences in our DFT code, 2 runs (4 to 5 atoms): 59 to 95 s each on 8 vCPUs (AMD EPYC).", "single points of a molecule or a capped cluster in HSE06-D3(BJ), ωB97M-V, r²SCAN+rVV10, in a triple-zeta basis, in our DFT code, 6 runs (4 to 18 atoms): 4 to 30 s each on 8 vCPUs (AMD EPYC).", "CCSD(T) of a molecule or a capped cluster in a triple-zeta basis, with MP2 in a quadruple-zeta one, in our DFT code, 4 runs (13 to 18 atoms): 45 to 2,459 s each on 16 vCPUs (AMD EPYC, Intel Xeon).", "CCSD(T) of a molecule or a capped cluster in a triple-zeta basis, with MP2 in a quadruple-zeta one, in our DFT code, 2 runs (4 to 5 atoms): 5 to 6 s each on 8 vCPUs (AMD EPYC)."]}